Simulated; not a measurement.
{"fragment": "CH3CHCH2N(CH3)CH3", "formula": "C5H12N", "face": "θ-CuAl₂(101)", "about": "Part of a network of reactions for the thermal atomic layer deposition of CuAl2 on itself. The slab was cut from the crystal at rev-vdW-DF2's lattice (a = 6.044, c = 4.870 Å), and is 6.3 Å thick, with its lowest 42% of atoms held and Al and Cu outermost. In rev-vdW-DF2 its surface energy is 20% above that of the lowest face that was tried, (001), at chemical potentials midway between those of the film's equilibria with its two neighbouring solids. In rev-vdW-DF2's tests of this slab with Cl, CO and an adatom, a finer k-mesh than the energies' moved an energy of adsorption by up to 0.03 eV (2.5%), a wider cell (where the site was the same) by 0.01 eV (1.1%), and more held layers by 0.11 eV (10.4%), where the percentages are of those energies' mean size. By rev-vdW-DF2's static energies this ending would take up more Al even at the film's Al-poor limit, so a lone fragment here binds to a face that would probably be partly covered. The film is taken to be this form of the crystal, though it may grow in another, or be amorphous.", "method": "Plane-wave PAW DFT. rev-vdW-DF2 made the structures and vibrations, from starts that learned potentials proposed, and r²SCAN+rVV10, optB88-vdW and RPBE are single points on those structures. optB88-vdW is close kin to rev-vdW-DF2, so their agreement shows little, and RPBE has no dispersion, so it binds large fragments too weakly. A star marks what is adsorbed. Each fragment is alone in its cell on a clean face, where a film that grows is crowded and rough. Energies are electronic, with no zero-point energy unless they say so. The slab is Al48Cu24, with its lowest 30 atoms held, in a cell of 1.41 nm² by 22.5 Å, with a dipole correction. Its k-mesh is 2×2 shifted for structures and 3×3 shifted for energies, which are extrapolated from a Gaussian smearing of 0.2 eV. Each energy had a search for lower electronic states. rev-vdW-DF2's also tested for a magnet, and the other methods have spin only where it found one. Free molecules and solids were relaxed in rev-vdW-DF2 too, in cells and meshes of their own, and each method has one cutoff for them and the slab. Atoms count as bonded within 1.22 times the sum of their covalent radii plus 0.1 Å, and hollows of different stacking aren't told apart. Wavenumbers are with the slab held still, so by the reduced mass the stretch of a bond to one of its atoms is too low, by up to about half where that atom is much the lighter.", "search": "The learned potential PET-MAD relaxed 112 starts, which were made by docking it at random sites. It then tried 96 changes to the lowest. Another learned potential relaxed 144 more starts. DFT relaxed 5 of the proposed structures.", "known_errors": ["Against 9 binding energies of H, O and small molecules on Ru, Rh and Ir, derived from measurements, the mean absolute error was 0.33 eV (29% of the mean size) in rev-vdW-DF2, 0.49 (43%) in r²SCAN+rVV10, 0.33 (29%) in optB88-vdW and 0.29 (25%) in RPBE. In rev-vdW-DF2, all of them were too strong. RPBE's error is mostly that of NH₃ and two alkanes, which it binds too weakly or not at all. In rev-vdW-DF2, 7 differences between them of over 0.2 eV (0.61 on average) were 25% off, and 100% had the right sign. So rev-vdW-DF2 missed our pass mark (0.2 eV and 25%, with differences under 50% off and 85% right in sign). Trends between faces are barely tested. No measured case had a halogen, a precursor or a large ligand, or was on Mo or a compound.", "A random 75 early fragments were searched again, about three times as hard and from another seed. In rev-vdW-DF2 that found a state over 0.1 eV lower (3% of a mean formation energy) in 6 of them, by at most 0.8 eV. The larger ones among them had had about 50 to 65 starts on PET-MAD, where later ones have 112."], "first_starts_that_became_something_else_on_PET-MAD": {"CH3CHCH2* + N(CH3)2*": 7, "CH3N(CH3)CH2CHCH2* + H*": 1, "CH3CHCHN(CH3)CH3* + H*": 1}, "formation_energy_eV": {"reaction": "5 CH4(g) + NH3(g) → CH3CHCH2N(CH3)CH3* + 5.5 H2(g)", "rev-vdW-DF2": 3.35, "r²SCAN+rVV10": 3.74, "optB88-vdW": 3.23, "RPBE": 5.48, "range": "2.25 eV, 57% of their mean size (0.51 eV without RPBE)", "signs": "agree"}, "in_rev-vdW-DF2": {"bonded": "C to 1 Al; N to 1 Al", "bonds_to_the_slab_Å": {"C5–Al(s)": [2.04], "N10–Al(s)": [2.22]}, "own_bonds_Å": {"C1–C5": 1.54, "C5–C7": 1.52, "C7–N10": 1.5, "N10–C11": 1.49, "N10–C15": 1.48}, "bader_charge_e": -0.79, "bader_charges_e": {"C1": 0.02, "C5": -0.57, "C7": 0.28, "N10": -1.1, "C11": 0.27, "C15": 0.28}, "work_function_eV": {"clean": 4.6, "with_it": 3.83}, "largest_move_of_a_slab_atom_Å": 0.53, "poses_and_their_eV_above_it_on_the_structures_mesh": [["C to 1 Al; N to 1 Al", 0.0], ["C to 1 Al; N to 1 Cu", 0.02], ["C to 1 Al; N to 1 Cu", 0.07], ["C to 1 Al; N to 1 Al", 0.1], ["C to 1 Cu; N to 1 Al", 0.18]], "structure_Å": "C1 0.00 0.00 2.58; H2 0.09 -0.09 3.67; H3 -0.10 -1.02 2.17; H4 -0.94 0.53 2.36; C5 1.22 0.73 1.98; H6 1.23 1.75 2.40; C7 2.47 -0.02 2.42; H8 2.49 -0.07 3.54; H9 2.44 -1.06 2.06; N10 3.79 0.55 2.00; C11 4.84 -0.29 2.62; H12 4.73 -0.29 3.71; H13 5.84 0.10 2.35; H14 4.75 -1.32 2.24; C15 3.92 1.92 2.55; H16 3.21 2.60 2.07; H17 3.74 1.90 3.64; H18 4.94 2.30 2.35; Al(s) 0.89 1.01 -0.01; Al(s) 4.16 0.51 -0.19"}, "run_times": ["a search for a fragment's poses with the learned potential PET-MAD (90 atoms): 843 s on 16 vCPUs (Intel Xeon).", "relaxations with a learned potential, and not DFT (90 atoms): 31 s on one shared H100.", "rev-vdW-DF2 relaxation of a slab, 6 runs (72 to 90 atoms): 53 to 533 s each on 16 vCPUs (AMD EPYC, Intel Xeon).", "rev-vdW-DF2 single point on a slab, with a search for lower electronic states, 4 runs (72 to 90 atoms): 18 to 442 s each on 16 vCPUs (AMD EPYC, Intel Xeon).", "r²SCAN+rVV10 single point on a slab, with a search for lower electronic states, 2 runs (72 to 90 atoms): 119 to 152 s each on 16 vCPUs (AMD EPYC, Intel Xeon).", "optB88-vdW single point on a slab, with a search for lower electronic states, 2 runs (72 to 90 atoms): 28 to 69 s each on 16 vCPUs (AMD EPYC).", "RPBE single point on a slab, with a search for lower electronic states, 2 runs (72 to 90 atoms): 21 to 38 s each on 16 vCPUs (AMD EPYC).", "rev-vdW-DF2 force constants of an adsorbate by finite differences in the DFT code, 3 runs (90 atoms): 834 to 1,569 s each on 16 vCPUs (Intel Xeon)."]}